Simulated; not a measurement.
{"formula": "La2Au2Ge3", "space_group": "Cmcm", "property": "relaxed structure and formation energy", "method": {"name": "r²SCAN", "program": "dft", "known_error": "On alloys and other crystals with few anions or none in our tests, it missed measured formation enthalpies by 0.05 eV per atom and volumes by 1.5% on average. Its competing phases and elements may have used any of our builds. Put on one zero, their energies agreed within 0.13 meV per atom in nine of ten, but about one magnetic run in fifty ended in another state."}, "notes": ["A learned potential took the relaxation's first steps, and DFT finished it. No distortion of lower symmetry was looked for, except any that an order of spins or orbitals brings, so the crystal may be unstable against one.", "The values with spin–orbit coupling rest on a further run, with no atom moved. All the others leave it out.", "The hull is built from a list of measured and predicted phases of these elements, in the same method. Most of those were relaxed by a learned potential and then loosely by DFT, which in a few left the potential's cell as it was.", "In our tests the cohesive energies of 22 transition metals missed by 0.4 eV per atom on average, and a compound carries its elements' errors in proportion.", "The states at the Fermi level are averaged over about 0.1 eV.", "A label such as La1 counts that element's sites, in the structure's order.", "The formation energy is relative to double hcp La, fcc Au and diamond Ge.", "Our list of phases has no other structure of this formula, so none was compared."], "structure": {"cell": {"a": 4.586, "b": 19.21, "c": 7.12}, "sites": [["La", "4c", 0, 0.0525, 0.25], ["La", "4c", 0, 0.8423, 0.25], ["Au", "8f", 0, 0.3144, 0.5535], ["Ge", "4c", 0, 0.2228, 0.25], ["Ge", "8f", 0, 0.4417, 0.0728]], "relaxed_in": "r²SCAN", "before_relaxation": {"source": "a calculated one from the Alexandria database", "space_group": "Cmcm", "cell": {"a": 4.585, "b": 19.31, "c": 7.194}, "sites": [["La", "4c", 0, 0.0521, 0.25], ["La", "4c", 0, 0.8437, 0.25], ["Au", "8f", 0, 0.3134, 0.5525], ["Ge", "4c", 0, 0.2225, 0.25], ["Ge", "8f", 0, 0.4413, 0.0719]]}}, "values": {"formation_energy_eV_per_atom": -0.783, "energy_above_hull_meV_per_atom": 55, "cohesive_energy_eV_per_atom": 4.55, "band_gap_eV": 0.0, "states_at_fermi_level_per_eV_per_atom": 0.25, "unenhanced_sommerfeld_coefficient_mJ_per_K2_per_mol_of_atoms": 0.6, "density_g_per_cm3": 9.42, "volume_Å3_per_atom": 22.4, "magnetic_order": "none", "formation_energy_with_spin_orbit_eV_per_atom": -0.79, "band_gap_with_spin_orbit_eV": 0.0, "states_at_fermi_level_with_spin_orbit_per_eV_per_atom": 0.25, "dimensions_of_bonding": 3, "is_polar": false, "nearest_neighbours_Å": {"Ge–Ge": 2.47, "Au–Ge": 2.61, "La–Au": 3.2, "La–Ge": 3.24}, "neighbours": {"La1": "9 Ge (4 at 3.25, 1 at 3.27 and 4 at 3.37 Å), 4 Au at 3.71 Å and 5 La (1 at 4.04 and 4 at 4.09 Å)", "La2": "6 Au (4 at 3.20 and 2 at 3.32 Å), 6 Ge at 3.24 Å and 3 La (1 at 4.04 and 2 at 4.09 Å) [2 more Ge at 3.77 Å]", "Au": "4 Ge (1 at 2.61, 2 at 2.78 and 1 at 2.79 Å), 1 Au at 2.80 Å and 5 La (2 at 3.20, 1 at 3.32 and 2 at 3.71 Å) [2 more Au at 3.46 Å]", "Ge1": "6 Au (4 at 2.78 and 2 at 2.79 Å) and 3 La (2 at 3.24 and 1 at 3.27 Å) [2 more La at 3.77 Å]", "Ge2": "2 Ge at 2.47 and 2.52 Å, 1 Au at 2.61 Å and 6 La (2 at 3.24, 2 at 3.25 and 2 at 3.37 Å)"}, "lowest_mixture_of_other_formulas": [{"formula": "LaAuGe", "space_group": "P6_3mc", "share_of_atoms": 0.857, "formation_energy_eV_per_atom": -0.977, "structure_is_from": "the Materials Project"}, {"formula": "Ge", "share_of_atoms": 0.143}], "energy_above_that_mixture_meV_per_atom": 55}, "notes_on_the_results": {"notes": ["The relaxed crystal is itself among the listed phases, one from Alexandria.", "No lower state came from starting with parallel spins.", "It has no gap, as the valence and conduction bands overlap, by at least 0.40 eV.", "With spin–orbit coupling it has no gap, as the valence and conduction bands overlap by at least 0.36 eV. Without it there is none, as they overlap by at least 0.40 eV. The two overlaps come from different k-points, so a change in them needn't all be the coupling's."]}, "run_times": {"relaxation_and_ground_state": ["The learned potential PET-MAD, first guess at the structure, which DFT may not use (14 atoms): 11 s on 4 vCPUs (Intel Xeon).", "r²SCAN single point, 5 runs (14 atoms): from 12 s (135 k-points, light settings) to 55 s (360 k-points) on 4 vCPUs, summing to 2.6 min.", "r²SCAN relaxation (14 atoms, 120 k-points, 6 steps): 56 s on 4 vCPUs (Intel Xeon 6975P-C).", "r²SCAN relaxation (14 atoms, 360 k-points, 4 steps): 16 s on 16 vCPUs (AMD EPYC).", "r²SCAN single point with band energies, 4 runs (14 atoms, 162 k-points): from 26 s (bands at 37 k-points) to 85 s (bands at 494 k-points) on 4 vCPUs, summing to 3.2 min.", "r²SCAN single point with density of states (14 atoms, 80 k-points, 640-point k-mesh for the density of states): 38 s on 4 vCPUs (AMD EPYC 9R45).", "r²SCAN+SOC single point with density of states (14 atoms, 80 k-points, 640-point k-mesh for the density of states): 75 s on 16 vCPUs (AMD EPYC).", "r²SCAN+SOC single point with band energies (14 atoms, 80 k-points, bands at 13 k-points): 60 s on 4 vCPUs (AMD EPYC 9R45).", "Together these used 58 vCPU-minutes."]}}